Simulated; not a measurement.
{"material": "amorphous SiO₂/largely crystalline HfO₂ with an oxide layer of 50% Sn and 50% Ti, at 10.9×10¹⁴ cations/cm²", "family": "thinner and thicker dipole layers between amorphous silica and largely crystalline hafnia", "design": {"dopant": "Ti", "codopant": "Sn", "share": 50, "cations": 12}, "added_cations_1e14_per_cm2": {"Sn": 5.44, "Ti": 5.44}, "method": "Learned potentials made this structure. NEP89 quenched the two films, and PET-MAD relaxed them, and then, with every mass set to 25 u, melted the middle of the stack at 5000 K, held it at 3200 K for 4.5 ps, cooled it to 1400 K in 9 ps and then to 100 K, and relaxed it. r²SCAN at 500 eV (PAW, Γ point, dipole correction) then relaxed it for up to 12 steps, towards 0.12 eV/Å. Atoms tagged 0 stayed where the potentials put them, and those tagged 2 moved as one body. The undoped stacks' and crystalline oxides' values were calculated beforehand in the DFT code, with the same PAW files. A threshold shift is the vacuum step of a blank, which is the same stack with a layer of HfO₂, less this stack's. The blank's layer has as many cations as this one. What HSE06 adds to the blank is taken from a blank with eight. No cell was tested for whether bonds still join the silica to the hafnia.", "check_against_measurements": "At this dose the method failed its check. With La, Al and Y, mean shifts from the blank were 0.37 V off, where predicting no shift gives 0.29, though the three came out in the measured order. From the stack with no layer, which wasn't the check's zero, they were 0.20 V off. The measured values were interpolated or scaled from other doses, and the other elements and quantities are unchecked at this one. No measured shift was compared for Sn. Measured with Ti alone, in other stacks: about +0.25 V for 1 nm of its oxide (Maeng et al., Applied Physics Letters 96, 082905, 2010).", "limits": "There is no silicon channel, gate metal or fixed charge, and the layer was put at the interface by hand. The potentials have no explicit long-range electrostatics. PET-MAD's energies favour large dipoles more than r²SCAN's do, so it probably exaggerates differences between layers. The slab's free faces can set its gap. The melt's height is fixed by an assumed volume for each oxide, which the added thickness mostly repeats.", "note": "This is one small glass. Its step scatters from glass to glass by 0.6 to 1.2 V, depending on the layer, so only the mean of many is a prediction. A state's shares are as the DFT code divides it among the atoms, and another division would give other shares.", "zero_of_the_shifts": "The blank only adds HfO₂ to HfO₂, which should shift nothing, yet its vacuum step lies 0.41 ± 0.05 V from that of the stack with no layer, for an unknown cause. So the zero of these shifts is unsure by about that much, and those from the blank were mostly more negative than the measured ones. This layer's mean shift is negative from the blank and positive from the stack with no layer, so the calculation doesn't show which way it moves a threshold.", "threshold_shift_of_all_cells_V": {"mean": -0.137, "standard_error": 0.065, "cells": 120, "mean_from_the_stack_with_no_layer": 0.294}, "r2SCAN": {"vacuum_step_hafnia_less_silica_eV": -0.729, "slab_gap_eV": 2.874, "highest_filled_state_shares": {"Si": 0.0, "O": 0.95, "Hf": 0.05, "Ti": 0.0, "Sn": 0.0}, "lowest_empty_state_shares": {"Si": 0.01, "O": 0.23, "Hf": 0.01, "Ti": 0.66, "Sn": 0.09}, "threshold_shift_V": -0.794, "largest_force_left_eV_per_angstrom": 0.786, "dopants": {"Sn": {"effective_coordination_number": 4.85, "oxygen_bond_angstrom": 2.076, "share_of_its_oxygens_on_Si": 0.24, "share_of_its_oxygens_on_Hf": 0.56}, "Ti": {"effective_coordination_number": 4.45, "oxygen_bond_angstrom": 1.882, "share_of_its_oxygens_on_Si": 0.16, "share_of_its_oxygens_on_Hf": 0.56}}, "Si_O_Si_bridges": 43, "oxygens_on_one_Si": 10, "O_O_bonds": 1}, "structure_from_the_learned_potentials": {"cell_angstrom": [10.5, 10.5, 30.0], "elements": "Si O O O O O O O O O Si Si O Si O O O O O Si O O Si Si Si O O Si O O O O O Si Si Si Si O O O Si O Si O O Si O Si O O O O O O O Si Si O O Si O Si Si O O Si O O O O O Si Hf Hf O Hf Hf O O O Hf O Hf O O O O O O O O O O O Hf Hf O O O O O O O O O O O Hf O O O Hf O Hf Hf O Hf O O Hf O Hf Hf O O Hf O O Hf O O Hf Hf O Hf O O O Hf O Hf O O Hf O Ti Sn O Ti O O Ti O O O O O O Ti Sn O O O Ti Sn O O Sn O O Sn O O O O O Ti O Sn O", "tags": "010010000000111110100001100110100011110101010110101010110010011000011110111212122212222222211122112221121221121212111212122211122111212111121221111111111111111111111111111111111111", "positions_angstrom": [[1.001, 0.464, 6.122], [2.182, 9.071, 9.372], [0.733, 9.462, 5.496], [10.414, 1.648, 5.781], [10.442, 0.971, 10.128], [9.079, 9.995, 8.46], [3.467, 5.588, 7.335], [7.79, 6.24, 5.134], [2.524, 7.428, 5.509], [0.857, 7.606, 7.447], [3.625, 1.691, 6.586], [9.263, 5.832, 5.717], [1.65, 1.394, 15.06], [4.285, 8.284, 12.952], [5.56, 4.567, 10.586], [7.533, 4.135, 12.241], [7.386, 6.525, 11.318], [1.061, 4.887, 7.684], [10.456, 0.601, 12.77], [0.24, 6.236, 8.077], [2.949, 3.075, 7.073], [9.174, 3.035, 7.814], [0.988, 7.881, 5.845], [8.884, 4.431, 13.216], [2.146, 3.748, 12.229], [4.939, 6.402, 5.186], [7.831, 2.153, 5.756], [0.785, 1.154, 11.51], [0.174, 6.273, 9.74], [4.55, 7.909, 7.266], [4.955, 2.118, 9.832], [6.599, 3.22, 7.814], [0.977, 0.293, 7.728], [2.572, 4.368, 7.947], [7.086, 5.005, 10.897], [0.066, 10.353, 8.973], [0.511, 6.051, 11.344], [7.429, 9.044, 10.338], [10.41, 6.859, 5.124], [5.689, 8.117, 12.193], [3.802, 6.824, 6.301], [7.88, 2.34, 10.032], [9.294, 2.764, 6.19], [7.949, 4.816, 9.538], [5.089, 1.95, 5.918], [6.512, 7.802, 10.863], [1.046, 2.729, 11.63], [7.906, 3.385, 8.791], [2.024, 3.785, 13.828], [3.947, 0.714, 7.819], [3.65, 3.285, 11.81], [9.305, 6.053, 7.341], [0.758, 9.038, 9.73], [6.349, 5.993, 7.296], [1.848, 5.146, 11.487], [4.344, 3.514, 10.376], [7.565, 9.588, 8.79], [6.233, 4.165, 5.359], [0.87, 7.343, 12.25], [6.339, 5.727, 5.689], [6.504, 0.295, 8.564], [4.997, 0.7, 9.048], [2.996, 9.694, 10.666], [2.498, 0.951, 5.674], [7.126, 8.416, 7.771], [6.422, 2.822, 6.227], [9.533, 4.225, 5.465], [9.844, 5.225, 12.181], [5.621, 7.294, 9.595], [3.162, 4.068, 9.411], [4.464, 10.075, 10.092], [5.906, 7.376, 8.001], [1.775, 8.662, 20.754], [8.741, 2.96, 20.772], [3.52, 2.544, 16.995], [8.762, 7.141, 24.447], [5.206, 8.541, 20.707], [1.758, 8.396, 22.862], [3.528, 9.58, 21.352], [1.761, 0.421, 23.057], [3.51, 9.808, 23.346], [5.26, 8.396, 22.864], [6.898, 5.783, 19.616], [0.014, 5.992, 24.87], [3.51, 3.185, 24.817], [8.761, 5.669, 23.061], [0.011, 8.431, 24.819], [5.259, 3.145, 22.861], [7.006, 3.184, 24.817], [7.01, 8.434, 24.822], [3.512, 0.745, 24.871], [2.111, 9.827, 19.117], [5.584, 7.325, 18.833], [9.225, 2.853, 13.486], [3.511, 4.556, 23.346], [0.011, 9.806, 23.349], [3.471, 1.937, 20.564], [1.551, 2.149, 19.082], [0.011, 3.183, 24.815], [7.01, 0.744, 24.876], [1.761, 3.146, 22.861], [5.078, 4.608, 19.4], [1.671, 4.836, 19.311], [3.511, 5.994, 24.873], [6.923, 7.215, 20.995], [8.76, 8.396, 22.864], [5.262, 0.42, 23.057], [3.473, 1.031, 18.668], [5.353, 2.096, 18.725], [5.26, 5.67, 23.058], [0.313, 7.249, 20.347], [7.01, 9.806, 23.351], [6.927, 1.876, 20.714], [1.762, 7.141, 24.444], [5.169, 3.006, 20.701], [5.036, 10.134, 19.374], [8.676, 9.616, 16.953], [8.76, 0.42, 23.062], [9.006, 3.45, 18.767], [5.261, 1.891, 24.445], [8.368, 9.183, 19.082], [8.76, 1.892, 24.446], [5.26, 7.141, 24.447], [7.009, 5.995, 24.871], [3.494, 7.244, 20.549], [6.962, 0.335, 19.359], [0.125, 10.398, 17.414], [0.011, 0.744, 24.871], [1.762, 1.893, 24.444], [6.989, 9.697, 21.164], [2.005, 7.218, 18.216], [8.854, 8.178, 20.703], [7.009, 4.557, 23.346], [10.478, 9.5, 21.278], [0.012, 4.557, 23.345], [3.38, 4.334, 21.21], [7.074, 4.377, 21.107], [8.782, 6.382, 19.391], [0.202, 6.186, 18.626], [1.763, 5.671, 23.054], [1.574, 8.998, 17.31], [3.507, 8.435, 24.816], [8.76, 3.146, 22.862], [10.177, 1.652, 18.342], [2.243, 0.458, 11.316], [1.429, 7.446, 14.03], [5.247, 3.703, 17.263], [1.879, 6.224, 15.353], [3.124, 2.922, 15.094], [9.519, 1.293, 20.181], [1.82, 8.972, 15.094], [6.098, 7.904, 17.106], [10.224, 7.84, 17.182], [4.505, 9.513, 13.952], [3.214, 10.27, 16.928], [9.794, 5.305, 16.962], [9.901, 2.545, 16.352], [8.994, 10.458, 15.202], [3.698, 6.077, 15.458], [7.71, 1.757, 11.948], [3.569, 7.017, 13.69], [3.892, 5.336, 17.29], [7.792, 7.663, 16.254], [9.265, 6.674, 15.769], [3.413, 5.874, 19.152], [6.889, 5.122, 17.586], [6.519, 9.613, 17.241], [10.176, 1.403, 14.636], [6.746, 2.894, 16.205], [10.148, 7.461, 14.486], [8.37, 3.827, 16.812], [8.244, 0.925, 17.864], [3.179, 8.617, 11.822], [4.732, 7.525, 16.031], [4.352, 4.396, 15.119], [8.608, 5.151, 14.647], [1.861, 3.333, 20.652], [4.143, 1.695, 14.395], [3.18, 0.019, 14.953], [0.093, 3.881, 21.173]]}, "structure_after_r2SCAN": {"cell_angstrom": [10.5, 10.5, 30.0], "elements": "Si O O O O O O O O O Si Si O Si O O O O O Si O O Si Si Si O O Si O O O O O Si Si Si Si O O O Si O Si O O Si O Si O O O O O O O Si Si O O Si O Si Si O O Si O O O O O Si Hf Hf O Hf Hf O O O Hf O Hf O O O O O O O O O O O Hf Hf O O O O O O O O O O O Hf O O O Hf O Hf Hf O Hf O O Hf O Hf Hf O O Hf O O Hf O O Hf Hf O Hf O O O Hf O Hf O O Hf O Ti Sn O Ti O O Ti O O O O O O Ti Sn O O O Ti Sn O O Sn O O Sn O O O O O Ti O Sn O", "tags": "010010000000111110100001100110100011110101010110101010110010011000011110111212122212222222211122112221121221121212111212122211122111212111121221111111111111111111111111111111111111", "positions_angstrom": [[1.001, 0.464, 6.122], [2.174, 8.946, 9.508], [0.733, 9.462, 5.496], [10.414, 1.648, 5.781], [10.277, 1.006, 10.132], [9.079, 9.995, 8.46], [3.467, 5.588, 7.335], [7.79, 6.24, 5.134], [2.524, 7.428, 5.509], [0.857, 7.606, 7.447], [3.625, 1.691, 6.586], [9.263, 5.832, 5.717], [1.703, 1.608, 15.202], [4.247, 8.552, 12.977], [5.552, 4.558, 10.574], [7.561, 4.224, 12.195], [7.325, 6.573, 11.328], [1.061, 4.887, 7.684], [10.992, 0.807, 12.776], [0.24, 6.236, 8.077], [2.949, 3.075, 7.073], [9.174, 3.035, 7.814], [0.988, 7.881, 5.845], [8.948, 4.551, 13.091], [2.087, 3.892, 12.108], [4.939, 6.402, 5.186], [7.831, 2.153, 5.756], [0.855, 1.388, 11.308], [0.152, 6.328, 9.695], [4.55, 7.909, 7.266], [4.934, 2.099, 9.862], [6.599, 3.22, 7.814], [0.977, 0.293, 7.728], [2.572, 4.368, 7.947], [7.058, 5.058, 10.856], [0.051, 10.396, 8.982], [0.555, 6.212, 11.268], [7.396, 9.058, 10.336], [10.41, 6.859, 5.124], [5.498, 8.179, 12.06], [3.802, 6.824, 6.301], [7.848, 2.368, 10.042], [9.294, 2.764, 6.19], [7.931, 4.84, 9.512], [5.089, 1.95, 5.918], [6.449, 7.833, 10.836], [1.001, 2.99, 11.306], [7.906, 3.385, 8.791], [1.837, 3.824, 13.698], [3.947, 0.714, 7.819], [3.599, 3.368, 11.801], [9.305, 6.053, 7.341], [0.754, 9.122, 9.794], [6.349, 5.993, 7.296], [1.912, 5.355, 11.467], [4.331, 3.513, 10.374], [7.565, 9.588, 8.79], [6.233, 4.165, 5.359], [0.91, 7.585, 12.008], [6.339, 5.727, 5.689], [6.504, 0.295, 8.564], [4.999, 0.696, 9.046], [2.972, 9.877, 10.619], [2.498, 0.951, 5.674], [7.126, 8.416, 7.771], [6.422, 2.822, 6.227], [9.533, 4.225, 5.465], [9.885, 5.408, 12.106], [5.6, 7.265, 9.576], [3.162, 4.076, 9.406], [4.484, 10.012, 10.045], [5.906, 7.376, 8.001], [1.709, 9.113, 20.445], [8.544, 3.416, 20.505], [3.531, 2.806, 16.863], [8.669, 7.616, 24.143], [5.179, 8.932, 20.414], [1.665, 8.87, 22.558], [3.48, 10.043, 21.014], [1.668, 0.896, 22.753], [3.418, 10.282, 23.042], [5.168, 8.87, 22.56], [6.866, 6.22, 19.338], [-0.079, 6.466, 24.566], [3.418, 3.659, 24.513], [8.668, 6.144, 22.756], [-0.082, 8.906, 24.515], [5.166, 3.62, 22.557], [6.914, 3.658, 24.512], [6.917, 8.909, 24.518], [3.419, 1.219, 24.567], [2.042, 10.388, 18.867], [5.492, 7.668, 18.606], [9.32, 2.969, 13.282], [3.418, 5.031, 23.042], [-0.082, 10.281, 23.044], [3.337, 2.405, 20.1], [1.008, 2.701, 19.026], [-0.081, 3.658, 24.511], [6.917, 1.219, 24.571], [1.668, 3.621, 22.557], [5.089, 4.956, 19.056], [1.522, 5.297, 19.058], [3.419, 6.468, 24.569], [6.859, 7.611, 20.735], [8.667, 8.87, 22.56], [5.17, 0.895, 22.752], [3.663, 1.238, 18.433], [5.47, 2.476, 18.517], [5.167, 6.145, 22.753], [0.207, 7.678, 20.154], [6.918, 10.281, 23.046], [6.756, 2.307, 20.68], [1.67, 7.616, 24.14], [5.048, 3.405, 20.439], [5.144, 10.504, 19.054], [8.519, 9.866, 16.633], [8.667, 0.894, 22.757], [8.612, 3.857, 18.48], [5.169, 2.366, 24.14], [8.314, 9.58, 18.771], [8.668, 2.367, 24.142], [5.167, 7.616, 24.142], [6.916, 6.47, 24.566], [3.45, 7.667, 20.356], [7.072, 0.866, 19.216], [-0.014, 10.765, 17.206], [-0.081, 1.219, 24.567], [1.669, 2.368, 24.14], [6.966, 10.095, 20.893], [1.937, 7.774, 18.146], [8.792, 8.626, 20.435], [6.916, 5.032, 23.042], [10.412, 9.978, 20.952], [-0.081, 5.032, 23.041], [3.319, 4.83, 20.838], [6.984, 4.825, 20.833], [8.709, 6.853, 19.088], [0.139, 6.685, 18.387], [1.671, 6.146, 22.75], [1.511, 9.464, 17.101], [3.414, 8.91, 24.512], [8.667, 3.62, 22.558], [9.888, 2.008, 17.998], [2.292, 0.846, 10.706], [1.388, 7.857, 13.78], [5.141, 4.128, 17.088], [1.62, 6.573, 15.115], [3.049, 3.099, 14.972], [9.006, 1.623, 19.798], [1.83, 9.342, 14.918], [6.117, 7.851, 16.79], [10.223, 8.218, 16.873], [4.73, 9.66, 14.029], [3.337, 10.475, 16.768], [9.79, 5.673, 16.792], [9.776, 2.928, 16.112], [9.014, 10.74, 14.916], [3.45, 6.308, 15.336], [7.672, 1.866, 11.973], [3.432, 7.276, 13.558], [3.588, 5.612, 17.165], [7.874, 7.846, 15.825], [9.411, 7.032, 15.478], [3.343, 6.196, 19.086], [6.741, 5.811, 17.178], [6.464, 9.567, 16.748], [10.305, 1.65, 14.524], [6.618, 3.442, 15.965], [10.096, 7.933, 14.12], [8.272, 4.35, 16.484], [8.012, 1.214, 17.422], [3.034, 9.304, 12.139], [4.657, 7.598, 15.799], [4.148, 4.661, 14.969], [8.701, 5.304, 14.512], [1.602, 3.782, 20.323], [4.114, 1.935, 14.191], [3.308, 0.235, 14.826], [-0.105, 4.349, 20.888]]}, "run_times": ["melt and quench of 2 cells with the learned potential PET-MAD, 64 runs (180 atoms): 2,502 to 6,397 s each on 4 vCPUs (AMD EPYC, Intel Xeon).", "r²SCAN relaxation, 127 runs (180 atoms): 124 to 801 s each on 16 vCPUs (AMD EPYC, Intel Xeon).", "HSE06 single point, 4 runs (180 atoms): 538 to 1,555 s each on 16 vCPUs (AMD EPYC, Intel Xeon)."]}